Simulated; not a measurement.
{"material": "Al₀.₇₅Ga₀.₂₅As₀.₃₁₂₅P₀.₅₆₂₅Sb₀.₁₂₅/Ge on Ge(110)", "family": "junctions between semiconductors of different families", "design": {"substrate": "Ge", "face": "110", "first": "Al0.75Ga0.25As0.3125P0.5625Sb0.125", "second": "Ge"}, "junction": "Al₀.₇₅Ga₀.₂₅As₀.₃₁₂₅P₀.₅₆₂₅Sb₀.₁₂₅/Ge on Ge(110)", "substrate": "Ge", "face": "110", "method": "VASP. Each layer is strained to the substrate's lattice and relaxed in r²SCAN+rVV10. Its band edges are HSE06's, plus the shift that spin–orbit coupling gives the valence edge in r²SCAN. A superlattice of the two, relaxed in r²SCAN, lines them up. An alloy's conduction edge is the centre of its lowest unfolded valley. Its valence edge comes from the centre of its cell's three top levels, split again by the standard three-band formula, with its parents' calculated splitting under this strain and the cell's own strength of spin–orbit coupling.", "check_against_measurements": {"summary": "Against 14 measured junctions between families, the barrier for holes missed by 0.38 eV on average and by up to 0.75. Ten have germanium or its tin alloy as one side, six of them from one laboratory, and all ten steps came out too large in size. Only two join a III–V to a II–VI, and both came out about 0.2 eV too small. The other two, with silicon and copper chloride, came out 0.6 eV too small, and silicon-rich layers were left out of these rules after that was seen. Ten were measured on (001), where the offset depends on the interface's make-up, and all were calculated on (110). Barriers for electrons missed by 0.34 on average, their changes were no better than predicting none, and the gaps weren't scored.", "properties": {"barrier for holes": {"bar": "missed, with values 0.38 eV off on average against a bar of 0.34, though its error in a change is 0.17 where predicting no change has 0.49", "least_change_taken_as_resolved": "0.65 eV"}}, "failed": {"barrier for electrons": "an error in a change of 0.34 eV, against a bar of 0.17 and 0.33 for predicting no change"}}, "limits": "The atoms are at rest and the interfaces abrupt. Each layer is taken as coherent and uniform, whether or not it could be grown so. This method's gaps are mostly too small, by up to about 0.3 eV in cubic III–V compounds, 0.5 in cubic II–VI ones and 0.9 in ZnO, so it can close a narrow gap that is really open. Real interfaces between families mix and dope each other, which is left out. Against the centre of the top levels in cells of 256 atoms, in r²SCAN without spin–orbit coupling, an alloy's valence edge was mostly within 0.04 eV, but up to 0.12 too low in alloys of very unlike anions, whose highest, partly localised level lay up to 0.18 above it. The small cell also mixes the valleys, so the conduction edge can lie 0.3 eV above the cell's lowest level, and is then uncertain by about 0.1.", "definition": "A barrier is the step in energy that a carrier meets in passing from the first layer into the second, as the mean of the superlattice's two interfaces. For electrons it is the second layer's conduction edge less the first's, and for holes the first layer's valence edge less the second's.", "barriers_eV": {"HSE06": {"electrons": 0.038, "holes": -1.056}, "HSE06 with spin–orbit coupling": {"electrons": 0.038, "holes": -1.077}}, "alignment_as_calculated": "of type II, with electrons in the first layer and holes in the second, whose edges lie 0.68 eV apart, though its smaller barrier is near enough to zero for the method's error to change the type", "first_layer": {"material": "Al0.75Ga0.25As0.3125P0.5625Sb0.125", "cell": "one special quasirandom structure of 32 atoms", "unstrained_a_by_Vegards_law_A": 5.607, "mean_strain_in_plane_percent": 0.77, "strain_along_growth_axis_percent": -0.48, "mean_tensile_stress_in_plane_GPa": 1.4, "mean_bond_lengths_A": {"Al–As": 2.46, "Al–P": 2.392, "Al–Sb": 2.594, "Ga–As": 2.472, "Ga–P": 2.389, "Ga–Sb": 2.588}, "band_gap_eV": {"HSE06": 1.83, "HSE06 with spin–orbit coupling": 1.755}, "HSE06_valleys_above_conduction_edge_eV": {"X": [0.04, 0.0, 0.03], "Δ": [0.14, 0.13, 0.14], "L": [0.64, 0.67, 0.73, 0.78], "Γ": [0.79]}, "splitting_of_top_two_valence_bands_from_its_parents_under_this_strain_eV": 0.064, "small_cells_own_highest_level_above_the_valence_edge_eV": 0.097, "structure_before_relaxing": {"cell_A": [[7.99, 0.0, 0.0], [0.0, 11.3, 0.0], [0.0, 0.0, 7.893]], "symbols": ["Al", "As", "Al", "P", "Ga", "P", "Al", "P", "Al", "P", "Ga", "P", "Al", "P", "Al", "P", "Al", "As", "Al", "As", "Ga", "As", "Al", "P", "Al", "Sb", "Al", "Sb", "Ga", "P", "Al", "As"], "positions_A": [[0.0, 0.0, 0.987], [0.0, 1.412, 2.96], [1.998, 2.825, 2.96], [1.998, 4.238, 0.987], [0.0, 0.0, 4.933], [0.0, 1.412, 6.907], [1.998, 2.825, 6.907], [1.998, 4.238, 4.933], [0.0, 5.65, 0.987], [0.0, 7.062, 2.96], [1.998, 8.475, 2.96], [1.998, 9.888, 0.987], [0.0, 5.65, 4.933], [0.0, 7.062, 6.907], [1.998, 8.475, 6.907], [1.998, 9.888, 4.933], [3.995, 0.0, 0.987], [3.995, 1.412, 2.96], [5.993, 2.825, 2.96], [5.993, 4.238, 0.987], [3.995, 0.0, 4.933], [3.995, 1.412, 6.907], [5.993, 2.825, 6.907], [5.993, 4.238, 4.933], [3.995, 5.65, 0.987], [3.995, 7.062, 2.96], [5.993, 8.475, 2.96], [5.993, 9.888, 0.987], [3.995, 5.65, 4.933], [3.995, 7.062, 6.907], [5.993, 8.475, 6.907], [5.993, 9.888, 4.933]]}, "structure_after_relaxing": {"cell_A": [[7.99, 0.0, 0.0], [0.0, 11.3, 0.0], [0.0, 0.0, 7.891]], "symbols": ["Al", "As", "Al", "P", "Ga", "P", "Al", "P", "Al", "P", "Ga", "P", "Al", "P", "Al", "P", "Al", "As", "Al", "As", "Ga", "As", "Al", "P", "Al", "Sb", "Al", "Sb", "Ga", "P", "Al", "As"], "positions_A": [[0.13, 0.106, 0.926], [0.03, 1.458, 2.984], [1.991, 2.929, 2.98], [1.961, 4.234, 0.956], [0.056, 0.022, 4.998], [0.037, 1.462, 6.882], [1.937, 2.866, 6.883], [1.965, 4.239, 4.96], [0.051, 5.687, 0.978], [0.067, 7.022, 2.984], [1.883, 8.58, 2.973], [1.956, 9.889, 0.954], [0.027, 5.632, 4.942], [0.037, 7.028, 6.881], [1.985, 8.457, 6.889], [1.964, 9.895, 4.962], [3.84, 0.038, 0.989], [3.955, 1.458, 2.983], [5.99, 2.858, 3.008], [6.023, 4.239, 0.961], [3.935, -0.043, 4.935], [3.959, 1.456, 6.886], [6.053, 2.796, 6.861], [6.019, 4.241, 4.962], [3.94, 5.556, 0.834], [3.979, 7.043, 2.968], [6.174, 8.428, 3.067], [6.008, 9.898, 0.957], [3.967, 5.518, 5.046], [3.95, 7.023, 6.873], [5.99, 8.285, 6.819], [6.023, 9.899, 4.981]]}}, "second_layer": {"material": "Ge", "cell": "four atoms", "unstrained_a_by_Vegards_law_A": 5.65, "mean_strain_in_plane_percent": 0.0, "strain_along_growth_axis_percent": -0.0, "mean_tensile_stress_in_plane_GPa": -0.1, "mean_bond_lengths_A": {"Ge–Ge": 2.447}, "band_gap_eV": {"HSE06": 0.812, "HSE06 with spin–orbit coupling": 0.716}, "HSE06_valleys_above_conduction_edge_eV": {"L": [-0.0, -0.0, 0.0, 0.0], "Γ": [0.09], "Δ": [0.24, 0.24, 0.24], "X": [0.44, 0.44, 0.44]}, "r2SCAN_splitting_of_top_two_valence_bands_eV": 0.0, "structure_before_relaxing": {"cell_A": [[3.995, 0.0, 0.0], [0.0, 5.65, 0.0], [0.0, 0.0, 3.995]], "symbols": ["Ge", "Ge", "Ge", "Ge"], "positions_A": [[0.0, 0.0, 0.999], [0.0, 1.412, 2.996], [1.998, 2.825, 2.996], [1.998, 4.238, 0.999]]}, "structure_after_relaxing": {"cell_A": [[3.995, 0.0, 0.0], [0.0, 5.65, 0.0], [0.0, 0.0, 3.995]], "symbols": ["Ge", "Ge", "Ge", "Ge"], "positions_A": [[0.0, 0.0, 0.999], [0.0, 1.412, 2.996], [1.998, 2.825, 2.996], [1.998, 4.238, 0.999]]}}, "superlattice_before_relaxing": {"cell_A": [[7.99, 0.0, 0.0], [0.0, 11.3, 0.0], [0.0, 0.0, 31.763]], "symbols": ["Al", "As", "Al", "P", "Ga", "P", "Al", "P", "Al", "P", "Ga", "P", "Al", "P", "Al", "P", "Al", "As", "Al", "As", "Ga", "As", "Al", "P", "Al", "Sb", "Al", "Sb", "Ga", "P", "Al", "As", "Al", "As", "Al", "P", "Ga", "P", "Al", "P", "Al", "P", "Ga", "P", "Al", "P", "Al", "P", "Al", "As", "Al", "As", "Ga", "As", "Al", "P", "Al", "Sb", "Al", "Sb", "Ga", "P", "Al", "As", "Ge", "Ge", "Ge", "Ge", "Ge", "Ge", "Ge", "Ge", "Ge", "Ge", "Ge", "Ge", "Ge", "Ge", "Ge", "Ge", "Ge", "Ge", "Ge", "Ge", "Ge", "Ge", "Ge", "Ge", "Ge", "Ge", "Ge", "Ge", "Ge", "Ge", "Ge", "Ge", "Ge", "Ge", "Ge", "Ge", "Ge", "Ge", "Ge", "Ge", "Ge", "Ge", "Ge", "Ge", "Ge", "Ge", "Ge", "Ge", "Ge", "Ge", "Ge", "Ge", "Ge", "Ge", "Ge", "Ge", "Ge", "Ge", "Ge", "Ge", "Ge", "Ge", "Ge", "Ge"], "positions_A": [[0.13, 0.106, 0.926], [0.03, 1.458, 2.984], [1.991, 2.929, 2.98], [1.961, 4.234, 0.956], [0.056, 0.022, 4.998], [0.037, 1.462, 6.882], [1.937, 2.866, 6.883], [1.965, 4.239, 4.96], [0.051, 5.687, 0.978], [0.067, 7.022, 2.984], [1.883, 8.58, 2.973], [1.956, 9.889, 0.954], [0.027, 5.632, 4.942], [0.037, 7.028, 6.881], [1.985, 8.457, 6.889], [1.964, 9.895, 4.962], [3.84, 0.038, 0.989], [3.955, 1.458, 2.983], [5.99, 2.858, 3.008], [6.023, 4.239, 0.961], [3.935, 11.257, 4.935], [3.959, 1.456, 6.886], [6.053, 2.796, 6.861], [6.019, 4.241, 4.962], [3.94, 5.556, 0.834], [3.979, 7.043, 2.968], [6.174, 8.428, 3.067], [6.008, 9.898, 0.957], [3.967, 5.518, 5.046], [3.95, 7.023, 6.873], [5.99, 8.285, 6.819], [6.023, 9.899, 4.981], [0.13, 0.106, 8.817], [0.03, 1.458, 10.876], [1.991, 2.929, 10.871], [1.961, 4.234, 8.848], [0.056, 0.022, 12.889], [0.037, 1.462, 14.773], [1.937, 2.866, 14.775], [1.965, 4.239, 12.852], [0.051, 5.687, 8.869], [0.067, 7.022, 10.875], [1.883, 8.58, 10.864], [1.956, 9.889, 8.845], [0.027, 5.632, 12.833], [0.037, 7.028, 14.772], [1.985, 8.457, 14.78], [1.964, 9.895, 12.853], [3.84, 0.038, 8.881], [3.955, 1.458, 10.874], [5.99, 2.858, 10.899], [6.023, 4.239, 8.852], [3.935, 11.257, 12.826], [3.959, 1.456, 14.777], [6.053, 2.796, 14.752], [6.019, 4.241, 12.853], [3.94, 5.556, 8.725], [3.979, 7.043, 10.859], [6.174, 8.428, 10.958], [6.008, 9.898, 8.848], [3.967, 5.518, 12.937], [3.95, 7.023, 14.764], [5.99, 8.285, 14.711], [6.023, 9.899, 12.872], [7.99, 0.0, 16.781], [7.99, 1.412, 18.779], [1.998, 2.825, 18.779], [1.998, 4.238, 16.781], [7.99, 0.0, 20.776], [7.99, 1.412, 22.774], [1.998, 2.825, 22.774], [1.998, 4.238, 20.776], [7.99, 0.0, 24.772], [7.99, 1.412, 26.769], [1.998, 2.825, 26.769], [1.998, 4.238, 24.772], [7.99, 0.0, 28.767], [7.99, 1.412, 30.764], [1.998, 2.825, 30.764], [1.998, 4.238, 28.767], [7.99, 5.65, 16.781], [7.99, 7.062, 18.779], [1.998, 8.475, 18.779], [1.998, 9.888, 16.781], [7.99, 5.65, 20.776], [7.99, 7.062, 22.774], [1.998, 8.475, 22.774], [1.998, 9.888, 20.776], [7.99, 5.65, 24.772], [7.99, 7.062, 26.769], [1.998, 8.475, 26.769], [1.998, 9.888, 24.772], [7.99, 5.65, 28.767], [7.99, 7.062, 30.764], [1.998, 8.475, 30.764], [1.998, 9.888, 28.767], [3.995, 0.0, 16.781], [3.995, 1.412, 18.779], [5.993, 2.825, 18.779], [5.993, 4.238, 16.781], [3.995, 0.0, 20.776], [3.995, 1.412, 22.774], [5.993, 2.825, 22.774], [5.993, 4.238, 20.776], [3.995, 0.0, 24.772], [3.995, 1.412, 26.769], [5.993, 2.825, 26.769], [5.993, 4.238, 24.772], [3.995, 0.0, 28.767], [3.995, 1.412, 30.764], [5.993, 2.825, 30.764], [5.993, 4.238, 28.767], [3.995, 5.65, 16.781], [3.995, 7.062, 18.779], [5.993, 8.475, 18.779], [5.993, 9.888, 16.781], [3.995, 5.65, 20.776], [3.995, 7.062, 22.774], [5.993, 8.475, 22.774], [5.993, 9.888, 20.776], [3.995, 5.65, 24.772], [3.995, 7.062, 26.769], [5.993, 8.475, 26.769], [5.993, 9.888, 24.772], [3.995, 5.65, 28.767], [3.995, 7.062, 30.764], [5.993, 8.475, 30.764], [5.993, 9.888, 28.767]]}, "superlattice_after_relaxing": {"cell_A": [[7.99, 0.0, 0.0], [0.0, 11.3, 0.0], [0.0, 0.0, 31.763]], "symbols": ["Al", "As", "Al", "P", "Ga", "P", "Al", "P", "Al", "P", "Ga", "P", "Al", "P", "Al", "P", "Al", "As", "Al", "As", "Ga", "As", "Al", "P", "Al", "Sb", "Al", "Sb", "Ga", "P", "Al", "As", "Al", "As", "Al", "P", "Ga", "P", "Al", "P", "Al", "P", "Ga", "P", "Al", "P", "Al", "P", "Al", "As", "Al", "As", "Ga", "As", "Al", "P", "Al", "Sb", "Al", "Sb", "Ga", "P", "Al", "As", "Ge", "Ge", "Ge", "Ge", "Ge", "Ge", "Ge", "Ge", "Ge", "Ge", "Ge", "Ge", "Ge", "Ge", "Ge", "Ge", "Ge", "Ge", "Ge", "Ge", "Ge", "Ge", "Ge", "Ge", "Ge", "Ge", "Ge", "Ge", "Ge", "Ge", "Ge", "Ge", "Ge", "Ge", "Ge", "Ge", "Ge", "Ge", "Ge", "Ge", "Ge", "Ge", "Ge", "Ge", "Ge", "Ge", "Ge", "Ge", "Ge", "Ge", "Ge", "Ge", "Ge", "Ge", "Ge", "Ge", "Ge", "Ge", "Ge", "Ge", "Ge", "Ge", "Ge", "Ge"], "positions_A": [[0.148, 0.056, 0.991], [0.031, 1.373, 3.057], [1.994, 2.833, 3.014], [1.967, 4.163, 0.997], [0.057, -0.07, 5.05], [0.038, 1.379, 6.922], [1.942, 2.781, 6.904], [1.968, 4.16, 4.985], [0.053, 5.616, 1.046], [0.069, 6.935, 3.05], [1.886, 8.484, 3.014], [1.961, 9.842, 1.033], [0.026, 5.548, 4.994], [0.038, 6.949, 6.919], [1.988, 8.371, 6.912], [1.967, 9.808, 4.994], [3.826, 0.007, 1.018], [3.957, 1.372, 3.041], [5.99, 2.758, 3.055], [6.016, 4.177, 1.032], [3.937, 11.165, 4.978], [3.964, 1.374, 6.917], [6.055, 2.713, 6.883], [6.021, 4.161, 4.991], [3.938, 5.478, 0.864], [3.979, 6.952, 3.006], [6.174, 8.33, 3.064], [6.005, 9.874, 0.981], [3.971, 5.439, 5.091], [3.954, 6.945, 6.916], [5.993, 8.206, 6.841], [6.025, 9.807, 4.985], [0.132, 0.023, 8.851], [0.037, 1.385, 10.9], [1.995, 2.859, 10.875], [1.965, 4.158, 8.857], [0.055, -0.065, 12.904], [0.009, 1.362, 14.799], [1.945, 2.751, 14.766], [1.967, 4.154, 12.86], [0.051, 5.602, 8.893], [0.072, 6.938, 10.89], [1.882, 8.499, 10.848], [1.96, 9.812, 8.846], [0.019, 5.549, 12.846], [0.005, 6.993, 14.755], [1.996, 8.363, 14.73], [1.962, 9.808, 12.819], [3.843, -0.043, 8.906], [3.955, 1.384, 10.891], [5.993, 2.774, 10.894], [6.024, 4.161, 8.861], [3.942, 11.152, 12.821], [3.993, 1.366, 14.753], [6.052, 2.753, 14.74], [6.027, 4.159, 12.828], [3.944, 5.477, 8.768], [3.976, 6.958, 10.914], [6.177, 8.334, 10.989], [6.01, 9.814, 8.879], [3.984, 5.427, 13.0], [3.989, 6.978, 14.803], [5.993, 8.325, 14.825], [6.03, 9.819, 12.892], [7.99, 0.024, 16.763], [7.988, 1.507, 18.728], [1.995, 2.926, 18.75], [1.996, 4.27, 16.71], [7.989, 0.094, 20.734], [7.99, 1.507, 22.735], [1.994, 2.92, 22.76], [1.996, 4.322, 20.756], [7.986, 0.094, 24.733], [7.98, 1.494, 26.739], [1.992, 2.899, 26.76], [1.993, 4.325, 24.763], [7.988, 0.095, 28.745], [8.026, 1.471, 30.761], [1.986, 2.922, 30.712], [1.998, 4.353, 28.729], [7.994, 5.698, 16.762], [7.988, 7.165, 18.737], [1.994, 8.581, 18.75], [1.998, 9.893, 16.686], [7.99, 5.736, 20.731], [7.99, 7.149, 22.737], [1.995, 8.567, 22.76], [1.996, 9.98, 20.758], [7.988, 5.744, 24.747], [7.98, 7.159, 26.746], [1.995, 8.565, 26.776], [1.993, 9.979, 24.768], [7.997, 5.751, 28.746], [8.012, 7.067, 30.804], [1.988, 8.539, 30.773], [1.998, 9.991, 28.783], [3.997, 0.007, 16.8], [3.996, 1.509, 18.741], [5.994, 2.932, 18.743], [5.996, 4.269, 16.694], [3.994, 0.096, 20.746], [3.991, 1.507, 22.748], [5.991, 2.918, 22.76], [5.991, 4.323, 20.755], [3.993, 0.091, 24.745], [3.997, 1.497, 26.748], [5.99, 2.921, 26.773], [5.991, 4.329, 24.763], [3.989, 0.111, 28.764], [3.954, 1.469, 30.803], [5.999, 2.833, 30.731], [5.984, 4.342, 28.78], [3.993, 5.692, 16.79], [3.996, 7.168, 18.747], [5.995, 8.584, 18.782], [5.993, 9.888, 16.73], [3.992, 5.738, 20.733], [3.991, 7.15, 22.73], [5.99, 8.561, 22.753], [5.991, 9.982, 20.772], [3.99, 5.74, 24.727], [3.998, 7.162, 26.708], [5.988, 8.582, 26.728], [5.991, 9.982, 24.736], [3.98, 5.762, 28.696], [3.96, 7.064, 30.747], [5.989, 8.412, 30.604], [5.984, 9.978, 28.731]]}, "run_times": ["r²SCAN+rVV10 relaxation of a strained layer in VASP, 2 runs (4 to 32 atoms): 65 to 1,838 s each on 16 vCPUs (Intel Xeon).", "r²SCAN and HSE06 levels of a strained layer in VASP, 2 runs (4 to 32 atoms): 246 to 886 s each on 16 vCPUs (AMD EPYC, Intel Xeon).", "r²SCAN levels of a strained layer, without and with spin–orbit coupling, in VASP, 2 runs (4 to 32 atoms): 62 to 434 s each on 16 vCPUs (Intel Xeon).", "r²SCAN relaxation of the superlattice in VASP (128 atoms): 2,357 s on 60 vCPUs (Intel Xeon)."]}